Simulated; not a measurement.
{"material": "amorphous Si₇₈B₁₂Al₁₀ oxynitride with 20% N", "nominal_atomic_percent": {"Al": 3.68, "B": 4.41, "N": 12.64, "O": 50.57, "Si": 28.7}, "how_its_cells_were_made": "The learned potential PET-MAD-S 1.6 cooled 6 melts of about 100 atoms (starting temperature 4300 to 4500 K) at 120 K/ps, with its pressure corrected to DFT's, to 45% of their starting temperature, and then to 300 K in a few ps. VASP, in r²SCAN+rVV10 without spin, then relaxed each glass's atoms and volume at 0 K. Springs kept the hot anions from pairing. So fast a quench leaves more disorder than a real glass has, and the composition may really crystallise or unmix.", "cell": "Number 5 of 6. One cell's values scatter about the glass's.", "atoms_in_the_cell": {"Al": 4, "B": 5, "N": 13, "O": 52, "Si": 29}, "structure": {"method": "A learned potential's quench, last relaxed in r²SCAN+rVV10 by our DFT code.", "cubic_cell_side_angstrom": 11.041, "positions_angstrom": {"Al": [[8.89, 3.79, 9.64], [0.23, 4.44, 4.93], [4.34, 4.8, 1.02], [4.17, 10.72, 5.8]], "B": [[0.25, 0.66, 2.2], [10.23, 6.05, 10.72], [2.69, 8.18, 2.7], [9.33, 6.93, 8.28], [6.1, 8.39, 9.09]], "N": [[9.47, 8.3, 7.81], [10.18, 6.87, 9.5], [3.44, 3.15, 0.92], [1.29, 1.52, 2.04], [10.93, 0.06, 3.59], [2.84, 7.61, 4.06], [7.61, 10.69, 0.4], [0.62, 5.55, 3.43], [2.33, 2.04, 7.85], [5.53, 8.77, 10.38], [8.77, 9.49, 2.79], [8.97, 6.54, 3.03], [10.29, 0.22, 1.16]], "O": [[7.15, 5.82, 4.85], [4.52, 10.11, 4.23], [2.92, 0.85, 5.58], [1.03, 8.41, 7.98], [0.86, 0.91, 9.96], [3.94, 0.78, 2.15], [6.74, 2.03, 4.82], [3.7, 5.22, 2.74], [5.2, 4.1, 4.81], [5.75, 2.06, 10.87], [5.13, 7.4, 5.6], [7.66, 8.17, 5.85], [7.25, 3.9, 6.56], [3.34, 9.16, 6.54], [10.93, 9.52, 10.1], [6.86, 9.17, 8.32], [5.55, 9.81, 1.85], [7.19, 4.29, 9.69], [3.33, 4.5, 7.31], [0.79, 5.03, 6.48], [2.19, 7.13, 1.94], [8.61, 5.99, 7.59], [5.53, 10.91, 6.83], [4.98, 2.57, 6.9], [3.45, 0.98, 10.17], [9.47, 4.76, 5.34], [2.48, 10.47, 8.42], [0.02, 8.23, 3.06], [8.17, 3.77, 3.39], [4.18, 3.33, 9.37], [4.19, 6.19, 11.01], [2.72, 4.99, 4.85], [0.34, 0.61, 6.31], [6.62, 7.87, 3.47], [6.05, 4.31, 1.05], [9.42, 3.55, 7.98], [10.65, 6.63, 0.89], [9.99, 9.24, 5.29], [3.22, 8.01, 9.22], [9.37, 1.94, 4.85], [9.85, 4.75, 10.69], [9.41, 0.52, 9.63], [6.98, 0.71, 8.87], [5.59, 7.15, 8.75], [8.12, 1.16, 2.65], [3.23, 2.76, 3.57], [8.15, 2.38, 10.78], [2.77, 6.87, 6.61], [8.22, 10.56, 6.76], [0.81, 2.6, 5.13], [3.0, 9.38, 2.21], [7.4, 8.06, 1.05]], "Si": [[4.26, 10.33, 2.65], [6.61, 7.35, 4.99], [2.33, 5.36, 6.46], [1.7, 1.53, 6.32], [7.91, 0.79, 10.19], [6.06, 3.13, 5.82], [10.66, 6.7, 2.51], [2.23, 0.84, 9.14], [8.69, 10.9, 1.77], [2.25, 6.15, 3.29], [3.75, 3.06, 7.86], [10.24, 9.5, 3.7], [4.51, 7.38, 10.01], [2.83, 2.01, 2.11], [3.85, 4.12, 3.99], [10.66, 0.03, 10.53], [10.75, 8.4, 8.95], [6.7, 3.4, 10.93], [8.7, 4.52, 6.93], [4.15, 2.33, 10.68], [7.96, 7.97, 2.57], [8.86, 9.08, 6.44], [2.54, 8.91, 8.08], [6.86, 10.65, 7.66], [6.47, 9.36, 0.61], [8.07, 2.19, 3.88], [10.8, 1.18, 4.86], [8.4, 5.25, 4.02], [3.58, 7.81, 5.55]]}}, "density": {"method": "The volume that VASP's r²SCAN+rVV10 gave after the learned potential's quench.", "known_error": "It was 4% from the measured density (root mean square) in 45 oxide glasses and dense films.", "g_per_cm3": 2.46}, "thermal_conductivity": {"method": "Calculated by the harmonic theory of Allen and Feldman, in r²SCAN+rVV10 without spin, by our plane-wave PAW DFT code. That relaxed the cell's atoms again at its volume, to 0.003 eV/Å, and found its force constants by perturbation theory, at 500 eV and Γ. They were interpolated to 4×4×4 wavevectors, with the long-ranged forces of the Born charges. A mode's diffusivity sums its couplings to the others by the heat flux, and we gave that sum's delta function a Gaussian's standard deviation of 1.6 meV, which is four spacings of the lower half of the modes. The modes have Bose–Einstein statistics, and the structure is frozen at every temperature. Anharmonicity, the long free paths of sound waves, any electrons' heat and a film's interfaces are left out.", "known_error": "It usually reads low, and it failed its check on films. For about 55 bulk oxide glasses at room temperature, it gave a median 0.8 of the measured value, and 0.65 to 1.1 for eight in ten. About a quarter of those were measured as diffusivities, which we multiplied by our own heat capacities. For 19 oxide and nitride films the median was 0.8 too, but that range was 0.5 to 1.6, and it predicted the changes between one laboratory's films no better than assuming none. In–Zn and In–Ga–Zn oxides read 0.45 to 0.75, and no oxide of Hf or Zr could be checked. Other temperatures are nearly unchecked, and the cold values can be much lower still, as Si₃N₄'s was at 100 K.", "at_300_k_w_per_m_k": 0.947, "along_x_y_and_z_at_300_k_w_per_m_k": [0.936, 0.935, 0.969], "by_temperature_w_per_m_k": {"100 K": 0.419, "150 K": 0.616, "200 K": 0.76, "250 K": 0.866, "300 K": 0.947, "400 K": 1.06, "500 K": 1.13, "600 K": 1.17}}, "dielectric_response": {"method": "Perturbation theory in r²SCAN+rVV10 by our DFT code, on a shifted 2×2×2 mesh, with the ions' part from the harmonic modes at Γ. One soft mode can dominate that part in a cell.", "known_error": "These weren't themselves checked against measurements. In 356 oxide cells both constants were a median 2% above those of a method in VASP, whose static constant erred by about 25% against measured oxides. That one was 1.6 to 1.8 times too high for five of nine films with much La or Zr, and only 0.4 to 0.6 of the four highest measured constants, those of Nb₂O₅, SrTa₂O₆, LaLuO₃ and a bismuth borate.", "electronic_dielectric_constant": 2.58, "static_dielectric_constant": 5.04, "mean_born_charges_e": {"Al": 2.75, "B": 2.02, "N": -2.02, "O": -1.71, "Si": 3.25}}, "run_times": ["r²SCAN+rVV10 relaxation, perturbation theory with a field and Allen–Feldman sums in our DFT code (103 atoms): 388 s on 16 vCPUs (AMD EPYC)."]}